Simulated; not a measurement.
{"formula": "BaZn3ScGaO7", "space_group": "P6_3mc", "property": "surface energy and band edges", "of": {"face": "(1 0 -1 1)", "terminations": ["O (out of 4 O), with 2 Zn at 1.20 Å beneath it as cut", "BaO, with 3 O (out of 4 O) at 0.42 Å and O at 0.72 Å beneath it as cut"]}, "method": {"name": "r²SCAN on a slab", "program": "dft"}, "notes": ["The cut isn't flat, but goes round some atoms.", "The cut breaks 12.7 Ba–O (2.98 to 3.20 Å), 5.7 Zn–O (1.92 to 1.97 Å), 2.8 Sc–O (2.07 to 2.21 Å) and 1.4 Ga–O (1.85 Å) bonds per nm², for the two new faces together.", "The slab's two sides differ, so its energy and stress are their means, and any pair of numbers is in the order of the terminations.", "The slab is bare and stoichiometric. A learned potential (PET-OMat) chose its cut.", "The remaining notes are on the crystal's structure and ground state.", "The gap in r²SCAN is typically 20 to 30% too narrow, by our tests."], "caution": "Some of these results are doubtful; see the notes after them.", "values": {"mean_surface_energy_J_per_m2": null, "ionisation_energy_eV": null, "electron_affinity_eV": null}, "structure": {"cell": {"a": 6.202, "c": 10.073}, "sites": [["Ba", "2b", "1/3", "2/3", 0], ["Zn", "6c", 0.1728, 0.8272, 0.3207], ["Sc", "2b", "1/3", "2/3", 0.6404], ["Ga", "2a", 0, 0, 0.0717], ["O", "2a", 0, 0, 0.2556], ["O", "6c", 0.1643, 0.8357, 0.5156], ["O", "6c", 0.4916, 0.5084, 0.757]], "relaxed_in": "r²SCAN", "starting_structure": "a calculated one from the Materials Project", "slab": {"atoms": 130, "thickness_A": 23.7, "surface_cell": {"a": 6.2, "b": 11.83, "gamma": 74.8}}}, "ground_state": {"method": "r²SCAN", "program": "dft", "energy_above_hull_meV_per_atom": 0, "magnetic_order": "none"}, "notes_on_the_results": {"notes": ["As cut, the slab has an electric field inside, from a polar cut or from charge that passes between its sides, and it wasn't relaxed. Another termination of this face needn't have one. Such a field tilts a slab's levels, and makes its energy depend on its thickness. So its figures are unreliable, and none is given as a value."], "on_the_method": {"known_error": "None applies, since it gives no value."}}, "run_times": {"this_property": ["The learned potential PET-OMat, first guess at the structure, which DFT may not use (26 atoms): 8 s on 4 vCPUs (Intel Xeon).", "The learned potential PET-OMat, screening and relaxations of candidate slabs, 5 runs: from 1.8 min (at most 128 atoms, 1 face) to 8.2 min (at most 128 atoms, 9 faces) on 16 vCPUs (AMD EPYC), summing to 26 min.", "r²SCAN relaxation in a fixed cell, 2 runs (cell with vacuum): 30 s (52 atoms, 6 k-points, 8 steps) and 61 s (104 atoms, 4 k-points, 6 steps) on 16 vCPUs (AMD EPYC).", "r²SCAN single point (104 atoms, 4 k-points, cell with vacuum): 4 s on one H100 GPU.", "r²SCAN single point, 3 runs: from 16 s (26 atoms, 32 k-points) to 89 s (52 atoms, 8 k-points, cell with vacuum) on 4 vCPUs, summing to 2.2 min.", "r²SCAN single point, 2 runs (26 atoms): 16 s (567 k-points) and 1.7 min (630 k-points) on 16 vCPUs (AMD EPYC).", "r²SCAN relaxation in a fixed cell, 2 runs (cell with vacuum): 63 s (78 atoms, 6 k-points, 8 steps) and 2.1 min (156 atoms, 4 k-points, 9 steps) on 16 vCPUs (AMD EPYC).", "r²SCAN single point, 13 runs (cell with vacuum): from 20 s (78 atoms, 16 k-points) to 11 min (130 atoms, 45 k-points) on 16 vCPUs, summing to 41 min.", "r²SCAN single point, 3 runs: from 15 s to 36 s (both of those: 26 atoms, 48 k-points) on 4 vCPUs (AMD EPYC), summing to 85 s.", "r²SCAN single point with band energies, 2 runs (cell with vacuum): 68 s (78 atoms, 8 k-points, bands at 14 k-points) and 8.3 min (156 atoms, 4 k-points, bands at 12 k-points) on 16 vCPUs.", "r²SCAN single point with band energies, 2 runs (26 atoms, bands at 1 k-point): 13 s (48 k-points) and 15 s (32 k-points) on 4 vCPUs (AMD EPYC).", "HSE06 single point (26 atoms, 48 k-points): 51 s on 16 vCPUs (Intel Xeon).", "HSE06 single point, 2 runs (4 k-points, cell with vacuum): 42 s (52 atoms) and 4.2 min (104 atoms) on 16 vCPUs (AMD EPYC).", "Together these used 24 vCPU-hours and 4 s of an H100.", "These runs were for 7 cuts of its faces together."]}}